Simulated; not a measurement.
{"formula": "La2ZrIr3Ge4", "space_group": "P-4m2", "property": "Mössbauer parameters", "of": {"nucleus": "193Ir"}, "method": {"name": "r²SCAN", "program": "dft", "known_error": "These runs use's own PAW data, which differ from the ground state's."}, "notes": ["Spin–orbit coupling is left out, which can move the gradients at and beside Ir. In our tests it moved some heavy elements' by next to nothing, and Bi's in Bi₂Se₃ by over half."], "structure": {"cell": {"a": 4.27, "c": 10.886}, "sites": [["La", "2g", 0, 0.5, 0.2655], ["Zr", "1a", 0, 0, 0], ["Ir", "1b", 0.5, 0.5, 0], ["Ir", "2g", 0, 0.5, 0.6177], ["Ge", "1c", 0.5, 0.5, 0.5], ["Ge", "1d", 0, 0, 0.5], ["Ge", "2g", 0, 0.5, 0.8463]], "relaxed_in": "r²SCAN", "starting_structure": "a calculated one from the Alexandria database"}, "values": {"sites": {"Ir1": {"isomer_shift_mm_per_s": -0.21, "quadrupole_splitting_mm_per_s": 1.41, "Vzz_1e21_V_per_m2": 9.13, "asymmetry": 0, "Vzz_axis": "along c"}, "Ir2": {"isomer_shift_mm_per_s": 0.72, "quadrupole_splitting_mm_per_s": -1.47, "Vzz_1e21_V_per_m2": -9.52, "asymmetry": 0.07, "Vzz_axis": "along c (towards a neighbouring Ge)"}}, "mean_isomer_shift_mm_per_s": 0.41}, "ground_state": {"method": "r²SCAN", "program": "dft", "energy_above_hull_meV_per_atom": 82, "magnetic_order": "none"}, "notes_on_the_results": {"notes": ["The parameters are for atoms at rest. Velocities are for the γ ray of 73 keV. The splitting has the sign of eQVzz, for the ground level's tabulated quadrupole moment Q of +751 mb (Stone, IAEA, INDC(NDS)-0833, 2021). A site's number counts its element's sites in the structure's order.", "By Löwdin's projections in the DFT code, Ir1's d orbitals hold 8.02 electrons, and dxy + dx²−y² − (dxz + dyz)/2 − dz² is +0.04, with z along the axis of Vzz; Ir2's d orbitals hold 8.11 electrons, and dxy + dx²−y² − (dxz + dyz)/2 − dz² is −0.04, with z along the axis of Vzz. These counts move charge from anions to cations, so they compare only between sites with like neighbours, and to about 0.03 electron. A positive imbalance makes Vzz more positive, but uneven p orbitals, which aren't counted, often outweigh it.", "The isomer shift is against Ir metal, from the density at the nucleus by a straight line that is fitted to the measured shifts of 7 sites. So few sites make the known error itself unsure, and five of them are complex ions, which we calculated in salts of our own choice."]}, "run_times": {"this_property": ["r²SCAN single point with electric field gradients (10 atoms, 1,960 k-points): 2.3 min on 4 vCPUs (Intel Xeon).", "r²SCAN single point with electric field gradients on a coarser k-mesh as a check (10 atoms, 968 k-points): 2.1 min on 4 vCPUs (Intel Xeon).", "r²SCAN single point (10 atoms, 432 k-points): 39 s on 4 vCPUs (Intel Xeon).", "Together these used 20 vCPU-minutes."]}}